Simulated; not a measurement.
{"formula": "NbRu3Si2", "space_group": "P4/mmm", "property": "relaxed structure and formation energy", "method": {"name": "r²SCAN", "program": "dft", "known_error": "On alloys and other crystals with few anions or none in our tests, it missed measured formation enthalpies by 0.05 eV per atom and volumes by 1.5% on average. Its competing phases and elements may have used any of our builds. Put on one zero, their energies agreed within 0.13 meV per atom in nine of ten, but about one magnetic run in fifty ended in another state."}, "notes": ["A learned potential took the relaxation's first steps, and DFT finished it. No distortion of lower symmetry was looked for, except any that an order of spins or orbitals brings, so the crystal may be unstable against one.", "The hull is built from a list of measured and predicted phases of these elements, in the same method. Most of those were relaxed by a learned potential and then loosely by DFT, which in a few left the potential's cell as it was.", "In our tests the cohesive energies of 22 transition metals missed by 0.4 eV per atom on average, and a compound carries its elements' errors in proportion.", "The states at the Fermi level are averaged over about 0.1 eV.", "A label such as Ru1 counts that element's sites, in the structure's order.", "The formation energy is relative to bcc Nb, hcp Ru and diamond Si.", "Our list of phases has no other structure of this formula, so none was compared."], "structure": {"cell": {"a": 2.919, "c": 9.464}, "sites": [["Nb", "1a", 0, 0, 0], ["Ru", "1d", 0.5, 0.5, 0.5], ["Ru", "2h", 0.5, 0.5, 0.1977], ["Si", "2g", 0, 0, 0.3418]], "relaxed_in": "r²SCAN", "before_relaxation": {"source": "a calculated one from the Alexandria database", "space_group": "P4/mmm", "cell": {"a": 2.945, "c": 9.522}, "sites": [["Nb", "1a", 0, 0, 0], ["Ru", "1d", 0.5, 0.5, 0.5], ["Ru", "2h", 0.5, 0.5, 0.1968], ["Si", "2g", 0, 0, 0.3418]]}}, "values": {"formation_energy_eV_per_atom": -0.562, "energy_above_hull_meV_per_atom": 43, "cohesive_energy_eV_per_atom": 6.34, "band_gap_eV": 0.0, "states_at_fermi_level_per_eV_per_atom": 0.51, "unenhanced_sommerfeld_coefficient_mJ_per_K2_per_mol_of_atoms": 1.21, "density_g_per_cm3": 9.32, "volume_Å3_per_atom": 13.44, "magnetic_order": "none", "dimensions_of_bonding": 3, "is_polar": false, "nearest_neighbours_Å": {"Ru–Si": 2.47, "Nb–Ru": 2.79}, "neighbours": {"Nb": "8 Ru at 2.79 Å and 4 Nb at 2.92 Å", "Ru1": "8 Si at 2.55 Å and 6 Ru (2 at 2.86 and 4 at 2.92 Å)", "Ru2": "4 Si at 2.47 Å, 4 Nb at 2.79 Å and 5 Ru (1 at 2.86 and 4 at 2.92 Å)", "Si": "8 Ru (4 at 2.47 and 4 at 2.55 Å) and 5 Si (4 at 2.92 and 1 at 2.99 Å)"}, "shortest_distances_of_other_pairs_Å": {"Nb–Si": 3.23}, "lowest_mixture_of_other_formulas": [{"formula": "RuSi", "space_group": "P2_13", "share_of_atoms": 0.417, "formation_energy_eV_per_atom": -0.66, "structure_is_from": "the Materials Project"}, {"formula": "Nb2Ru5Si", "space_group": "Pbam", "share_of_atoms": 0.333, "formation_energy_eV_per_atom": -0.443, "structure_is_by_analogy": true}, {"formula": "NbRuSi", "space_group": "Pnma", "share_of_atoms": 0.25, "formation_energy_eV_per_atom": -0.732, "structure_is_by_analogy": true}], "energy_above_that_mixture_meV_per_atom": 43}, "notes_on_the_results": {"notes": ["No lower state came from starting with parallel or opposed spins."]}, "run_times": {"relaxation_and_ground_state": ["The learned potential PET-MAD, first guess at the structure, which DFT may not use (6 atoms): 10 s on 4 vCPUs (AMD EPYC).", "r²SCAN single point, 11 runs: from 5 s (6 atoms, 392 k-points, light settings) to 18 s (12 atoms, 196 k-points, spin-polarised, light settings) on 4 vCPUs (Intel Xeon), summing to 1.9 min.", "r²SCAN relaxation (6 atoms, 486 k-points, 6 steps): 10 s on 4 vCPUs (Intel Xeon).", "r²SCAN relaxation (6 atoms, 1,152 k-points, 4 steps): 7 s on 16 vCPUs (Intel Xeon).", "r²SCAN single point with band energies (6 atoms, 588 k-points, bands at 247 k-points): 13 s on 4 vCPUs (Intel Xeon).", "Together these used 12 vCPU-minutes."]}}